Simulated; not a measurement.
{"formula": "SrCu2GeS4", "space_group": "P3_221", "property": "point defect", "of": {"defect": "Cu vacancy"}, "method": {"name": "DD-RSH-CAM supercell at one k-point, with the atoms held where r²SCAN left them after a search in PBEsol, and corrected for its size", "program": "VASP 6.6.1, with our DFT code for the band gap and the permittivities, and pydefect 0.10.1 for the correction", "known_error": "This sort of defect wasn't checked systematically, but donors' levels deeper than 0.1 eV were 0.4 eV from measured ones on average, and anion vacancies' 0.2 eV."}, "notes": ["The remaining notes are on the crystal's structure and ground state.", "r²SCAN puts Cu's and Ag's filled d levels too high, so such a compound's gap is typically 0.6 to 1.1 eV too narrow, and can close."], "structure": {"cell": {"a": 6.138, "c": 15.208}, "sites": [["Sr", "3a", 0.4454, 0, "2/3"], ["Cu", "6c", 0.0752, 0.4237, 0.5782], ["Ge", "3b", 0.2854, 0, "1/6"], ["S", "6c", 0.0371, 0.5277, 0.948], ["S", "6c", 0.1022, 0.7674, 0.5022]], "relaxed_in": "r²SCAN", "starting_structure": "a measured one from the Crystallography Open Database"}, "values": {"host_band_gap_eV": 3.03, "stable_charges": [0, -1], "transition_levels": [{"charges": "0/-1", "above_valence_band_eV": 0.93, "below_conduction_band_eV": 2.11}]}, "ground_state": {"method": "r²SCAN", "program": "our DFT code", "energy_above_hull_meV_per_atom": 0, "magnetic_order": "none"}, "notes_on_the_results": {"notes": ["Charges from +1 to −1 were calculated, in a supercell of 72 atoms whose images lie 10.6 Å apart. There, at one mean-value k-point, away from Γ, VASP relaxed seven defect structures with PBEsol, and then, with r²SCAN, the best at each charge that the defect held. A relaxation stops, often at its first step in the second functional, once it is predicted to gain under 4 meV more in the first or 8 meV in the second, and that gain is counted. One that runs out of steps may have up to 50 meV left. The size correction (after Kumagai and Oba) uses a static permittivity of 10.7 to 11.0 by axis. Of two sites it is on the one that is lowest at a charge of −1, by 0.01 eV in PBEsol. Its other charges were started only there, and on another site its levels may differ.", "VASP then ran DD-RSH-CAM on three of the defect's structures and on the perfect cell, with the atoms held. Those are the states that were stable in r²SCAN or might become so, and the hybrid hasn't tested any other charge. The valence-band top is the perfect cell's highest level, moved by r²SCAN's step from its k-point to the true top, and the gap of 3.0 eV is DD-RSH-CAM's by our DFT code. DD-RSH-CAM's share of exact exchange falls from 100% at short range to 14% at long range, which is the inverse of the crystal's electronic permittivity, and is half way between at 0.4 Å. In our tests DD-RSH-CAM gives Cu₂O its measured gap, but makes those of CuCl, CuBr and CuI 0.5 to 0.8 eV too wide.", "As the Fermi level rises through the gap, the defect's charge goes from 0 to −1. (0/−1) lies 0.93 eV above the valence-band top and 2.11 eV below the conduction-band bottom. No positive state was found to be stable in the gap.", "Counting from the valence-band top, the study from r²SCAN's energies, in HSE06's gap of 2.4 eV, has (0/−1) shallow, about 0.081 eV from the valence-band top by a hydrogen-like model.", "At a charge of −1, its 4 nearest S (at first 2.29 to 2.34 Å away) move by under 0.05 Å on average. At a charge of 0, with one unpaired electron and 86% of the atoms' spin on one Cu, its 4 nearest S (at first 2.29 to 2.34 Å away) move by under 0.05 Å on average.", "The remaining notes are on the crystal's structure and ground state.", "The crystal's relaxation began in space group P3_2 with 24 atoms in the primitive cell, and ended within 0.03 Å of the higher symmetry of space group P3_221.", "An estimate puts this formula's other structure higher. It rests on a stored DFT result in ABINIT's r²SCAN, shifted by a fit to the scale of our DFT code's r²SCAN. Only the shift depends on a structure that a learned potential relaxed."]}, "run_times": {"this_property": ["Our DFT code, r²SCAN DFPT permittivity and Born charges with their ground state (24 atoms, 36 k-points, further k-points of its own for the field's response): 90 s on 16 vCPUs (AMD EPYC).", "Our DFT code, RPA@r²SCAN dielectric matrix at one q-point with its ground state (24 atoms, 4 k-points, 2,070 empty bands, 150 eV screening cutoff): 1.7 min on 16 vCPUs (AMD EPYC).", "Our DFT code, DD-RSH-CAM single point (24 atoms, 32 k-points): 3.6 min on 16 vCPUs (Intel Xeon).", "Our DFT code, DD-RSH-CAM's screened stand-in single point with band energies (24 atoms, 32 k-points, bands at 4 k-points): 7.0 min on 16 vCPUs (AMD EPYC).", "Our DFT code, r²SCAN single point, 2 runs (24 atoms): 23 s (72 k-points) and 28 s (32 k-points) on 4 vCPUs.", "Our DFT code, HSE06 single point with band energies (24 atoms, 32 k-points, bands at 4 k-points): 4.4 min on 16 vCPUs (AMD EPYC).", "Our DFT code, r²SCAN single point with band energies (24 atoms, 50 k-points, bands at 4 k-points): 16 s on 16 vCPUs (AMD EPYC).", "Our DFT code, r²SCAN DFPT Γ-point phonons, permittivity and Born charges with their ground state (24 atoms, 36 k-points, further k-points of its own for the field's response): 4.0 min on 16 vCPUs (Intel Xeon).", "pydefect, finite-size charge corrections, 11 runs: 2 to 4 s each on 4 vCPUs, summing to 30 s.", "Its runs, timed or not, include those on the perfect crystal, and the semilocal search for the defect's structures."]}}